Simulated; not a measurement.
{"formula": "AgMgAsO4", "space_group": "I-4", "property": "point defect", "of": {"defect": "Ag on Mg's site"}, "method": {"name": "r²SCAN supercell at one k-point, searched from several starting structures in PBEsol, relaxed in VASP, given its energies by single points in our DFT code, corrected for its size, and set against HSE06's band edges", "program": "VASP 6.6.1 for the supercells' structures, with our DFT code for their energies, our DFT code for the band edges and the permittivity, and pydefect 0.10.1 for the correction", "known_error": "This sort of defect wasn't checked systematically, but donors' levels deeper than 0.1 eV were 0.4 eV from measured ones on average, and anion vacancies' 0.6 eV, and localised holes were up to 0.8 eV too deep; formation energies were 0.5 eV off for Schottky and Frenkel pairs, nearly all in halides, and a like calculation of neutral oxygen vacancies was 0.8 eV off. All those tests but the oxygen vacancies' had VASP's energies for the supercells, and not our DFT code's. The cells weren't relaxed again in our DFT code, which would usually change the energies only slightly. A capture's relaxation and emission peak are more sensitive to that."}, "notes": ["Charges from +1 to −3 were calculated, in a supercell of 56 atoms whose images lie 10.5 Å apart. There, at one mean-value k-point, away from Γ, VASP relaxed 15 defect structures with PBEsol, and then, with r²SCAN, the best at each charge that the defect held. A relaxation stops, often at its first step in the second functional, once it is predicted to gain under 4 meV more in the first or 8 meV in the second, and that gain is counted. One that runs out of steps may have up to 50 meV left. The size correction (after Kumagai and Oba) uses a static permittivity of 5.5 to 7.8 by axis.", "The remaining notes are on the crystal's structure and ground state.", "r²SCAN puts Cu's and Ag's filled d levels too high, so such a compound's gap is typically 0.8 to 1.5 eV too narrow, and can close."], "caution": "Some of these results are doubtful; see the notes after them.", "structure": {"cell": {"a": 5.25, "c": 7.857}, "sites": [["Ag", "2a", 0, 0, 0], ["Mg", "2b", 0, 0, 0.5], ["As", "2c", 0, 0.5, 0.25], ["O", "8g", 0.1494, 0.2806, 0.3713]], "relaxed_in": "r²SCAN", "starting_structure": "a calculated one from the Alexandria database"}, "values": {"host_band_gap_eV": 3.52, "stable_charges": [0, -1], "further_charges_may_be_stable": true, "transition_levels": [{"charges": "0/-1", "above_valence_band_eV": 2.24, "below_conduction_band_eV": 1.27, "kind": "hole localised at the defect"}], "formation_energy_with_fermi_level_at_valence_band_top_eV": {"0": 0.66, "-1": 2.91}, "formation_energy_with_fermi_level_in_mid_gap_eV": 0.66, "growth_for_these_energies": {"chemical_potentials_from_elements_at_0_K_eV": {"Ag": 0.0, "Mg": -5.69}, "in_equilibrium_with": ["the phases into which the crystal would decompose, in its place", "elemental Ag", "solid AgMg₄(AsO₄)₃ (structure by analogy)", "solid Ag₃AsO₄ (structure by analogy)", "solid MgAs₂O₆ (structure by analogy)"]}, "unpaired_electrons": {"0": 1, "-1": 0}, "capture_of_a_carrier": {"charge_before": 0, "captures": "electron", "zero_phonon_line_eV": 1.27, "relaxation_energy_eV": 0.91, "mean_phonon_energy_meV": 55, "huang_rhys_factor": null, "classical_barrier_to_nonradiative_capture_eV": 0.04, "emission_peak_if_radiative_eV": null, "emission_width_at_300_K_eV": null}}, "ground_state": {"method": "r²SCAN", "program": "our DFT code", "energy_above_hull_meV_per_atom": 55, "magnetic_order": "none"}, "notes_on_the_results": {"notes": ["Aligned by the mean electrostatic potential, HSE06's valence-band top lies 0.94 eV below r²SCAN's, and its conduction-band bottom 0.45 eV above r²SCAN's, whose gap is 2.12 eV with the supercell's settings. Unless it is said below, a deep level stays put while those edges move, so its depth changes by that edge's shift.", "The formation energies and levels are from single points in our DFT code with r²SCAN, at the same k-point, on the structures that VASP relaxed: the perfect cell's and the defect's at charges of +1, 0 and −1, and also as the trapped hole distorts it. The elements' energies are our DFT code's too, as the chemical potentials are. The structures, the spins, the orbitals that decide which states count and the relaxation that follows a capture are VASP's. So are r²SCAN's own gap and band edges above, and the energy by which the perfect crystal traps a carrier, which therefore compares only roughly with the energies here.", "At the level (0/−1) the hole is localised on a single Ag (one with 4 O neighbours). Its energy is taken from the orbital that it empties, in the distorted cell with that orbital filled, since r²SCAN would spread it out, and moves with the valence-band top from r²SCAN to HSE06. It isn't known whether the defect can turn positive, since no starting structure put a second hole into the first one's distortion.", "At a charge of −1, it has 4 O at 2.19 to 2.38 Å, where Mg had 4 O at 1.95 Å, and lies 0.5 Å off the site. At a charge of 0 the defect has the localised hole. 70% of its orbital is on one Ag, with 6% on one O nearby. The Ag's 4 bonds to O, of 2.19 to 2.38 Å, shorten by between 0.01 and 0.22 Å. The Ag moves 0.47 Å relative to those neighbours.", "By these energies the crystal can't form from O₂ at 1000 K and 1 bar (−1.10 eV for O), so, of the growths that its competing phases allow, the one that needs the least of that gas is taken, whether or not it is the best. These energies put the crystal 55 meV per atom above its competing phases of other formulas, so it is taken as level with them, which narrows the chemical potentials' range or fixes them.", "At a charge of 0 the defect can capture an electron from the conduction-band bottom, which frees 1.27 eV. The atoms then move, by 9.2 amu^½ Å in mass-weighted distance, and give 0.91 eV to phonons, so the emission peaks at 0.36 eV. Of that relaxation, 0.39 eV is the correction for the cell's size, mostly for the ions' polarisation beyond it. The motion and its forces are only those within the cell. By the forces that set off that motion, the phonons' mean energy is 55 meV, and so the Huang–Rhys factor is 17. That makes the band 0.53 eV wide at half its height in the cold, and 0.59 eV at 300 K. The two states' parabolas cross 0.04 eV up, which is the classical barrier to capture without light. Any error in HSE06's gap passes into these energies. Stiff modes rule the phonons' mean energy, and far softer ones the atoms' motion, so that Huang–Rhys factor can't be trusted. This isn't the light of a transition within Ag's own d or f shells, which wasn't calculated. By these energies so much of what the capture frees goes to phonons that it would hardly give light, so its peak and width are only for information. In our tests in GaN, this method's emission peaks were 0.15 to 0.9 eV too low.", "Where Ag has a partly filled d or f shell, its levels are less sure, since r²SCAN misplaces such a shell. At a charge of +1, r²SCAN's own state would be stable. It is left out, since this method can't put a further hole's energy on the same footing as the trapped first one's, so the defect may well turn positive.", "These further numbers aren't settled. A state at a charge of +1 isn't counted, since this method can't put a further, loosely held hole on the same footing as the trapped first one. If it is counted, then by r²SCAN's own states, at +1, 0 and −1, without the trapped one, (+1/0) lies 0.74 eV above the valence-band top.", "By this method a hole also traps itself in the perfect crystal, by 0.86 eV, so no more than the rest of its depth binds it to the defect.", "With the Fermi level less than 0.61 eV below the conduction-band bottom its energy is below zero, so it would form until it had pushed the Fermi level back. No growth is in equilibrium with so unstable a crystal. Its own atoms' chemical potentials are on average 0.06 eV higher than those that are used, and one element's may be many times that, which would shift the formation energies, but not the levels. The supercell's shape and volume were held, and the strain around this Ag reaches its images, so the formation energies may be too high or too low.", "Only the nearest neighbours are listed, so longer bonds may be left out. HSE06 often makes so wide a gap too narrow, by a few tenths of an eV or, in the widest, by over 2 eV, so levels may lie further from one edge or both than is given, and one just inside the true gap may be missed. The edges' error also passes into the formation energies of charged states, and of those with a shallow or localised carrier."]}, "run_times": {"this_property": ["Our DFT code, r²SCAN single point (7 atoms, 72 k-points): 6 s on 4 vCPUs (AMD EPYC).", "Our DFT code, HSE06 single point with band energies (7 atoms, 5×5×5 k-mesh, bands at 1 k-point): 24 s on 16 vCPUs (AMD EPYC).", "Our DFT code, r²SCAN single point with band energies (7 atoms, 6×6×6 k-mesh, bands at 4 k-points): 8 s on 4 vCPUs (AMD EPYC).", "Our DFT code, r²SCAN DFPT Γ-point phonons, permittivity and Born charges with their ground state (7 atoms, 5×5×5 k-mesh, further k-points of its own for the field's response): 15 s on 16 vCPUs (AMD EPYC).", "pydefect, finite-size charge corrections, 27 runs: 2 to 3 s each on 4 vCPUs (AMD EPYC), summing to 55 s.", "Our DFT code, r²SCAN single point, 5 runs (56 atoms, 1 k-point): from 23 s (charged cell) to 38 s (spin-polarised) on 4 vCPUs (Intel Xeon), summing to 2.5 min.", "Our DFT code, r²SCAN single point with band energies (7 atoms, 6×6×6 k-mesh, bands at 18 k-points): 10 s on 4 vCPUs (Intel Xeon).", "Its runs, timed or not, include those on the perfect crystal, and any on an element, but not those behind its hull of competing phases."]}}